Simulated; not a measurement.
{"material": "GaN with Ca on 4.17% of the cation sites and Ta on 2.08% of the cation sites, stress-free", "series": ["GaN with 2 X on cation sites and 1 Ta on cation sites, in a cell of 48 formula units, stress-free: the element X changes", "GaN with 2 Ca on cation sites and 1 X on cation sites, in a cell of 48 formula units, stress-free: the element X changes", "GaN with 2n Ca on cation sites and n Ta on cation sites, in a cell of 48 formula units, stress-free: the number n changes"], "method": "Plane-wave PAW DFT in our DFT code, with static nuclei, in a neutral periodic cell of 48 formula units, Ga45Ca2TaN48. Structures were searched with the learned potential PET-MAD, which also proposed the steps, and relaxed on r²SCAN+rVV10's forces at the k-point (¼, ¼, ¼). Values in r²SCAN, PBEsol and LDA are each relaxed again in that functional, on its own lattice, and HSE06's are single points on the r²SCAN+rVV10 structures. Energies, gaps and charges are taken on four k-points that include Γ, after a search for lower electronic states, which also tries spin in the main method, and in the others if the gap is narrow. A gap is between the last filled and the first empty level there, a defect's included. The smooth cutoff is centred at 570 eV, or 510 eV in HSE06. The cell's size and c/a are free, and it keeps its hexagonal or cubic shape. The cations are in one fixed quasi-random arrangement. Coordinations are Hoppe's effective ones, with their weighted bond lengths. The layered structure is the wurtzite's own cell, relaxed with each column's mean buckling held at zero, so it needn't be a minimum. Rock salt and zinc blende have a quasi-random arrangement of their own. Two cells' levels are lined up by the mean electrostatic potential at their N atoms. There is no vibrational, surface or interface energy.", "known_errors": ["The checks against measurements give mean differences, for r²SCAN+rVV10 unless another method is named. Our marks were set beforehand. A value's is in brackets, and changes between compositions or stresses have to be within 50% of their size, with 80% going the right way.", "The lattice constant a, against AlScN and GaScN films: 0.8% off on 13 values (mark 1%); the changes are 31% off; 9 of 9 go the right way. This met our marks.", "The ratio c/a, against AlScN, AlBN, GaScN and ZnMgO films: 0.9% off on 20 values (mark 1.5%); the changes are 33% off; 12 of 12 go the right way. This met our marks.", "The HSE06 gap, against AlScN, AlBN, AlYN and ZnMgO films: 12% off on 13 values (mark 10%); the changes are 39% off; 7 of 8 go the right way. This missed our marks.", "The dopant's share past which rock salt is lower than wurtzite, against where it first appears in films: 33% off on 4 values (mark 25%). This missed our marks. It's 49% against 35 to 40% in AlScN, 37% against 58% in ZnMgO, and 19% against 30% in AlCrN.", "Other dopants weren't checked, nor the effects of vacancies or strain.", "VASP's r²SCAN+rVV10 differs by 1% on 7 energies (of 339 meV per formula unit on average).", "In undoped crystals, on 33 energies (of 350 meV per formula unit on average), the differences from the RPA are 3% for r²SCAN+rVV10, 5% for r²SCAN, 9% for PBEsol, 6% for LDA and 4% for HSE06.", "A doped cell's stress-free phases are searched twice, the second time harder. So a lower form may remain.", "Another quasi-random arrangement of the dopants changed 36 energies between phases by 5% on average, and 27 meV per formula unit at most."], "energy_over_the_wurtzite_phase_meV_per_formula_unit": {"layered hexagonal (held flat)": {"r²SCAN+rVV10": 425.3, "r²SCAN": 432.5, "PBEsol": 402.6, "LDA": 416.8, "HSE06": 428.6, "methods_agree_on_the_sign": "yes"}, "rock salt": {"r²SCAN+rVV10": 766.6, "r²SCAN": 822.3, "PBEsol": 733.1, "LDA": 746.8, "HSE06": 832.4, "methods_agree_on_the_sign": "yes"}, "zinc blende": {"r²SCAN+rVV10": 30.9, "r²SCAN": 31.1, "PBEsol": 27.5, "LDA": 27.2, "HSE06": 36.0, "methods_agree_on_the_sign": "yes"}}, "lowest_of_these": {"r²SCAN+rVV10": "wurtzite", "r²SCAN": "wurtzite", "PBEsol": "wurtzite", "LDA": "wurtzite", "HSE06": "wurtzite"}, "changes": {"from": "GaN, stress-free", "the layered hexagonal (held flat) phase's energy over the wurtzite phase's, in meV per formula unit": {"r²SCAN+rVV10": -64.9, "r²SCAN": -62.9, "PBEsol": -65.5, "LDA": -70.2, "HSE06": -61.1, "methods_agree_on_the_sign": "yes"}, "the rock salt phase's energy over the wurtzite phase's, in meV per formula unit": {"r²SCAN+rVV10": -124.7, "r²SCAN": -124.8, "PBEsol": -127.4, "LDA": -133.8, "HSE06": -122.7, "methods_agree_on_the_sign": "yes"}, "the zinc blende phase's energy over the wurtzite phase's, in meV per formula unit": {"r²SCAN+rVV10": 17.2, "r²SCAN": 17.1, "PBEsol": 15.9, "LDA": 16.4, "HSE06": 17.1, "methods_agree_on_the_sign": "yes"}, "the wurtzite phase's gap, in eV": {"r²SCAN+rVV10": -0.21, "r²SCAN": -0.21, "PBEsol": -0.2, "LDA": -0.22, "HSE06": -0.17, "methods_agree_on_the_sign": "yes"}, "the wurtzite phase's last filled and first empty levels, in eV": {"HSE06": [0.03, -0.14]}}, "phases": {"wurtzite": {"search": "PET-MAD relaxed 51 starts, of which 51 kept this phase, and r²SCAN+rVV10 refined 2.", "r²SCAN+rVV10": {"a_A": 3.208, "c_A": 5.203, "c_over_a": 1.622, "mean_u": 0.3777, "least_and_most_buckling_of_a_column_A": [0.48, 0.69], "volume_per_cation_site_A3": 23.18, "by_element": {"Ga": {"coordination": 4.0, "bond_A": 1.947, "bader_charge_e": 1.66}, "Ca": {"coordination": 4.0, "bond_A": 2.236, "bader_charge_e": 1.44}, "Ta": {"coordination": 4.0, "bond_A": 1.948, "bader_charge_e": 2.52}, "N": {"coordination": 3.9, "bond_A": 1.951, "bader_charge_e": -1.67}}}, "r²SCAN": {"a_A": 3.215, "c_A": 5.214}, "PBEsol": {"a_A": 3.213, "c_A": 5.213}, "LDA": {"a_A": 3.182, "c_A": 5.166}, "gap_eV": {"r²SCAN+rVV10": 2.16, "r²SCAN": 2.15, "PBEsol": 1.69, "LDA": 1.91, "HSE06": 3.09}}, "layered hexagonal (held flat)": {"r²SCAN+rVV10": {"a_A": 3.339, "c_A": 4.683, "c_over_a": 1.403, "mean_u": 0.5, "least_and_most_buckling_of_a_column_A": [0.0, 0.0], "volume_per_cation_site_A3": 22.6, "by_element": {"Ga": {"coordination": 3.6, "bond_A": 1.95, "bader_charge_e": 1.7}, "Ca": {"coordination": 4.6, "bond_A": 2.242, "bader_charge_e": 1.42}, "Ta": {"coordination": 4.2, "bond_A": 1.986, "bader_charge_e": 2.56}, "N": {"coordination": 3.6, "bond_A": 1.955, "bader_charge_e": -1.7}}}, "r²SCAN": {"a_A": 3.339, "c_A": 4.724}, "PBEsol": {"a_A": 3.345, "c_A": 4.693}, "LDA": {"a_A": 3.315, "c_A": 4.645}, "gap_eV": {"r²SCAN+rVV10": 1.79, "r²SCAN": 1.76, "PBEsol": 1.32, "LDA": 1.58, "HSE06": 2.61}, "last_filled_and_first_empty_levels'_shifts_from_the_wurtzite_phase_eV": {"HSE06": [0.47, -0.01]}}, "rock salt": {"search": "PET-MAD relaxed 51 starts, of which 51 kept this phase, and r²SCAN+rVV10 refined 2.", "r²SCAN+rVV10": {"a_A": 4.247, "volume_per_cation_site_A3": 19.15, "by_element": {"Ga": {"coordination": 5.9, "bond_A": 2.111, "bader_charge_e": 1.74}, "Ta": {"coordination": 6.0, "bond_A": 2.094, "bader_charge_e": 2.69}, "Ca": {"coordination": 6.0, "bond_A": 2.296, "bader_charge_e": 1.43}, "N": {"coordination": 5.8, "bond_A": 2.115, "bader_charge_e": -1.75}}}, "r²SCAN": {"a_A": 4.257}, "PBEsol": {"a_A": 4.256}, "LDA": {"a_A": 4.218}, "gap_eV": {"r²SCAN+rVV10": 1.02, "r²SCAN": 0.99, "PBEsol": 0.42, "LDA": 0.46, "HSE06": 1.77}, "last_filled_and_first_empty_levels'_shifts_from_the_wurtzite_phase_eV": {"HSE06": [0.11, -1.21]}}, "zinc blende": {"search": "PET-MAD relaxed 51 starts, of which 51 kept this phase, and r²SCAN+rVV10 refined 2.", "r²SCAN+rVV10": {"a_A": 4.528, "volume_per_cation_site_A3": 23.2, "by_element": {"Ga": {"coordination": 4.0, "bond_A": 1.948, "bader_charge_e": 1.65}, "Ta": {"coordination": 4.0, "bond_A": 1.947, "bader_charge_e": 2.5}, "Ca": {"coordination": 4.0, "bond_A": 2.221, "bader_charge_e": 1.43}, "N": {"coordination": 3.9, "bond_A": 1.952, "bader_charge_e": -1.65}}}, "r²SCAN": {"a_A": 4.538}, "PBEsol": {"a_A": 4.535}, "LDA": {"a_A": 4.493}, "gap_eV": {"r²SCAN+rVV10": 1.58, "r²SCAN": 1.57, "PBEsol": 1.15, "LDA": 1.36, "HSE06": 2.48}, "last_filled_and_first_empty_levels'_shifts_from_the_wurtzite_phase_eV": {"HSE06": [0.42, -0.19]}}}, "r²SCAN+rVV10_structure_of_the_wurtzite_phase": {"cell_A": [[9.623, 0.0, 0.0], [0.0, 11.111, 0.0], [0.0, 0.0, 10.405]], "fractional_positions": {"Ga": "0.9996 0.0019 0.0004; 0.1659 0.2512 0.9983; 0.0012 0.1675 0.2506; 0.1648 0.4155 0.2509; 0.0006 0.9999 0.5002; 0.1667 0.2556 0.4994; 0.0005 0.1680 0.7487; 0.1650 0.4181 0.7490; 0.0003 0.4992 0.9989; 0.1657 0.7492 0.9997; 0.0052 0.6639 0.2530; 0.1631 0.9154 0.2496; 0.9978 0.4987 0.5029; 0.1626 0.7497 0.5013; 0.0003 0.6647 0.7488; 0.1631 0.9160 0.7559; 0.3324 0.0001 0.9988; 0.5013 0.2500 0.0034; 0.3311 0.1707 0.2469; 0.4950 0.4125 0.2535; 0.4997 0.2490 0.4967; 0.3325 0.1613 0.7534; 0.3331 0.4998 0.0037; 0.4979 0.7493 0.9934; 0.3271 0.6657 0.2526; 0.5018 0.9210 0.2495; 0.3281 0.5026 0.4988; 0.4981 0.7508 0.5027; 0.3280 0.6684 0.7480; 0.4998 0.9163 0.7542; 0.6679 0.0006 0.9994; 0.8331 0.2487 0.9981; 0.6680 0.1663 0.2507; 0.8396 0.4115 0.2515; 0.6693 0.9981 0.5009; 0.8335 0.2473 0.5007; 0.6656 0.1611 0.7474; 0.8354 0.4167 0.7494; 0.6673 0.4979 0.9973; 0.8362 0.7518 0.9936; 0.8355 0.9239 0.2532; 0.6727 0.4967 0.5016; 0.8394 0.7543 0.5030; 0.6708 0.6688 0.7483; 0.8361 0.9183 0.7499", "Ca": "0.3349 0.0046 0.4998; 0.4984 0.4131 0.7444", "Ta": "0.6677 0.6682 0.2481", "N": "0.9992 0.0021 0.1873; 0.1635 0.2517 0.1850; 0.0010 0.1671 0.4388; 0.1614 0.4210 0.4367; 0.0005 0.0020 0.6892; 0.1676 0.2504 0.6891; 0.9998 0.1671 0.9372; 0.1669 0.4179 0.9387; 0.9991 0.5004 0.1874; 0.1655 0.7482 0.1871; 0.9965 0.6631 0.4393; 0.1466 0.9058 0.4308; 0.9991 0.4988 0.6899; 0.1621 0.7527 0.6896; 0.9995 0.6657 0.9383; 0.1633 0.9154 0.9450; 0.3326 0.9996 0.1909; 0.5030 0.2488 0.1906; 0.3306 0.1927 0.4260; 0.5025 0.4214 0.4426; 0.3301 0.9941 0.7150; 0.4984 0.2224 0.6777; 0.3336 0.1684 0.9433; 0.5003 0.4174 0.9614; 0.3316 0.5005 0.1933; 0.4986 0.7474 0.1866; 0.3327 0.6697 0.4380; 0.5228 0.9043 0.4295; 0.3110 0.5119 0.6799; 0.5006 0.7487 0.6900; 0.3320 0.6663 0.9384; 0.5021 0.9155 0.9439; 0.6691 0.0003 0.1866; 0.8337 0.2491 0.1869; 0.6684 0.1647 0.4372; 0.8349 0.4131 0.4370; 0.6688 0.9943 0.6894; 0.8319 0.2494 0.6889; 0.6665 0.1661 0.9374; 0.8334 0.4159 0.9395; 0.6698 0.5011 0.1935; 0.8351 0.7515 0.1886; 0.6707 0.6658 0.4340; 0.8348 0.9176 0.4390; 0.6886 0.5117 0.6815; 0.8366 0.7533 0.6893; 0.6681 0.6667 0.9411; 0.8343 0.9173 0.9388"}}, "run_times": ["one phase's search with PET-MAD, and its r²SCAN+rVV10 relaxations in our DFT code, 6 runs (96 atoms): 137 to 415 s each on 8 vCPUs (AMD EPYC, Intel Xeon).", "one route's r²SCAN+rVV10 relaxations and elastic bands in our DFT code, with starts and steps from PET-MAD (96 atoms): 788 s on 8 vCPUs (AMD EPYC).", "r²SCAN+rVV10 single points in our DFT code, with a search for lower electronic states and Bader charges (96 atoms): 618 s on 8 vCPUs (AMD EPYC).", "the phases, bands and saddle relaxed again in r²SCAN, in our DFT code, with steps from PET-MAD (96 atoms): 662 s on 8 vCPUs (Intel Xeon).", "r²SCAN single points in our DFT code, with a search for lower electronic states (96 atoms): 371 s on 8 vCPUs (AMD EPYC).", "the phases, bands and saddle relaxed again in PBEsol, in our DFT code, with steps from PET-MAD (96 atoms): 382 s on 8 vCPUs (Intel Xeon).", "PBEsol single points in our DFT code, with a search for lower electronic states (96 atoms): 399 s on 8 vCPUs (Intel Xeon).", "the phases, bands and saddle relaxed again in LDA, in our DFT code, with steps from PET-MAD (96 atoms): 1,057 s on 8 vCPUs (Intel Xeon).", "LDA single points in our DFT code, with a search for lower electronic states (96 atoms): 341 s on 8 vCPUs (Intel Xeon).", "HSE06 single points in our DFT code, with a search for lower electronic states (96 atoms): 2,026 s on 16 vCPUs (AMD EPYC)."]}